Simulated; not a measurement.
{"formula": "Rh2MoO6", "space_group": "P4_2/mnm", "property": "band gap", "method": {"name": "HSE06, without phonons or spin–orbit coupling, but for the values that name the coupling", "program": "dft"}, "notes": ["HSE06's band edges were sought on its k-mesh, at points where the ground state's bands lie at or near their edges, and where its own levels pointed to a narrower gap. So a place that symmetry doesn't fix is usually taken from those bands, and is only rough.", "The change that spin–orbit coupling makes to the gap is from HSE06 made self-consistent with it.", "Coordinates of k are in the reciprocal axes of the conventional cell."], "structure": {"cell": {"a": 4.61, "c": 9.07}, "sites": [["Rh", "4e", 0, 0, 0.3314], ["Mo", "2a", 0, 0, 0], ["O", "4f", 0.3019, 0.3019, 0], ["O", "8j", 0.3033, 0.3033, 0.3435]], "relaxed_in": "r²SCAN", "starting_structure": "a measured one from the Crystallography Open Database"}, "values": {"band_gap_eV": 0.63, "gap_type": "indirect", "valence_top_at": "near k = (0.26, 0.26, 0)", "conduction_bottom_at": "Γ", "least_direct_gap_eV": 0.75, "least_direct_gap_at": "Γ", "band_gap_with_spin_orbit_eV": 0.63, "least_direct_gap_with_spin_orbit_eV": 0.71}, "ground_state": {"method": "r²SCAN", "program": "dft", "energy_above_hull_meV_per_atom": 0, "band_gap_eV": 0.0, "magnetic_order": "none"}, "notes_on_the_results": {"notes": ["The structure was relaxed as a metal's, since r²SCAN leaves it no gap."], "on_the_method": {"known_error": "In our tests on 13 compounds of Ru, Rh or Os without moments, to which it gave under 2.3 eV, HSE06's gap was always wider than the measured one, by 0.35 eV on average."}}, "run_times": {"this_property": ["HSE06 single point with band energies, 2 runs (18 atoms, 72 k-points): 31 s (bands at 7 k-points) and 32 s (bands at 3 k-points) on 16 vCPUs (AMD EPYC).", "HSE06 single point (18 atoms, 72 k-points): 34 s on 16 vCPUs (AMD EPYC).", "r²SCAN+SOC single point with band energies (18 atoms, 150 k-points, with a search for the band edges over many further k-points): 10 s on 16 vCPUs (AMD EPYC).", "HSE06+SOC single point with band energies, 2 runs (18 atoms, 72 k-points): 2.0 min (bands at 2 k-points) and 2.1 min (bands at 3 k-points) on 32 vCPUs (AMD EPYC).", "Together these used 2.7 vCPU-hours."]}}